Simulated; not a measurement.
{"formula": "MgAu2F8", "space_group": "P2_1/c", "property": "point defect", "of": {"defect": "Al on Mg's site"}, "method": {"name": "r²SCAN supercell at one k-point, searched from several starting structures in PBEsol, corrected for its size, and set against HSE06's band edges", "program": "VASP 6.6.1, with our DFT code for the band edges and the permittivity, and pydefect 0.10.1 for the correction"}, "notes": ["Charges from +1 to −1 were calculated, in a supercell of 88 atoms whose images lie 11.1 Å apart. There, at one mean-value k-point, away from Γ, VASP relaxed eleven defect structures with PBEsol, and then, with r²SCAN, the best at each charge that the defect held. A relaxation stops, often at its first step in the second functional, once it is predicted to gain under 4 meV more in the first or 8 meV in the second, and that gain is counted. One that runs out of steps may have up to 50 meV left. The size correction (after Kumagai and Oba) uses a static permittivity of 3.8 to 4.9 by axis.", "The band edges are HSE06's, by our DFT code, 4.2 eV apart. Aligned by the mean electrostatic potential, HSE06's valence-band top lies 1.04 eV below r²SCAN's, and its conduction-band bottom 0.67 eV above r²SCAN's, whose gap is 2.47 eV with the supercell's settings. These values leave out spin–orbit coupling, which narrows the ground state's gap by 0.14 eV. Unless it is said below, a deep level stays put while those edges move, so its depth changes by that edge's shift.", "Each charge's spin was chosen at a k-point that splits degenerate levels, and in PBEsol unless another came close there, so a higher one may be the true one. Only the nearest neighbours are listed, so longer bonds may be left out.", "The remaining notes are on the crystal's structure and ground state.", "In our tests on compounds of Rh, Ir, Pd, Pt or Au with oxygen or a halogen, the gap in r²SCAN was typically 30 to 50% narrower than HSE06's, which may itself be too wide.", "With spin–orbit coupling a gap in r²SCAN is usually too narrow, so it needn't be nearer the real one than the gap without."], "caution": "Some of these results are doubtful; see the notes after them.", "structure": {"cell": {"a": 5.494, "b": 5.543, "c": 10.694, "beta": 109.55}, "sites": [["Mg", "2a", 0, 0, 0], ["Au", "4e", 0.3715, 0.206, 0.3363], ["F", "4e", 0.0739, 0.0986, 0.19], ["F", "4e", 0.1671, 0.2109, 0.4553], ["F", "4e", 0.3251, 0.6866, 0.521], ["F", "4e", 0.4287, 0.6974, 0.2788]], "relaxed_in": "r²SCAN", "starting_structure": "a measured one from the Crystallography Open Database"}, "values": {"stable_charges": null, "transition_levels": null, "formation_energy_with_fermi_level_at_valence_band_top_eV": null, "formation_energy_with_fermi_level_in_mid_gap_eV": null}, "ground_state": {"method": "r²SCAN", "program": "our DFT code", "energy_above_hull_meV_per_atom": 0, "magnetic_order": "none"}, "notes_on_the_results": {"notes": ["The defect's levels aren't settled, since at a charge of −1 a run didn't finish or didn't settle.", "The study goes on without counting those runs of the defect, so none of the numbers below is settled. As the Fermi level rises through the gap, the defect's charge goes from +1 to 0, then −1. (+1/0) lies 2.75 eV above the valence-band top and 1.43 eV below the conduction-band bottom. (0/−1) lies 3.45 eV above the valence-band top and 0.74 eV below the conduction-band bottom. A missing state could only deepen the donor level.", "At a charge of +1, it has 6 F at 1.83 Å, where Mg had 6 F at 1.98 to 2.01 Å. At a charge of 0, with one unpaired electron and 62% of the atoms' spin on six Au, it has 6 F at 1.82 Å, where Mg had 6 F at 1.98 to 2.01 Å. At a charge of −1, with two unpaired electrons and 61% of the atoms' spin on six Au, it has 6 F at 1.82 Å, where Mg had 6 F at 1.98 to 2.01 Å.", "Formation energy, not settled: 1.06 eV with the Fermi level in mid-gap (−1.03 eV at the valence-band top and 0.98 eV at the conduction-band bottom), under the conditions of growth that favour the defect most, with chemical potentials, counted from the elements at 0 K, of −10.81 eV for Al and −8.64 eV for Mg, in equilibrium with elemental Au, solid AlF₃ from the Materials Project and solid Au₃F₈ from the Materials Project. Where the energy is below zero, the defect would form until it had moved the Fermi level.", "At a charge of 0 the defect can capture a hole from the valence-band top, which frees 2.75 eV. Its luminescence isn't settled, since its levels aren't, so these numbers are only for information. The atoms then move, by 0.9 amu^½ Å in mass-weighted distance, and give 0.39 eV to phonons, so the emission peaks at 2.36 eV. Of that relaxation, 0.24 eV is the correction for the cell's size, mostly for the ions' polarisation beyond it. The motion and its forces are only those within the cell. By the forces that set off that motion, the phonons' mean energy is 68 meV, and so the Huang–Rhys factor is 5.7. That makes the band 0.38 eV wide at half its height in the cold, and 0.41 eV at 300 K. The two states' parabolas cross 3.6 eV up, which is the classical barrier to capture without light. Any error in HSE06's gap passes into these energies.", "At a charge of −1 at least one starting structure didn't settle, or rearranged the whole cell, and is left out.", "The remaining notes are on the crystal's structure and ground state.", "Learned potentials relaxed some other structures of this formula and put them higher, and DFT didn't calculate them, so one may still be lower."], "on_the_method": {"known_error": "Twenty donors' levels were 0.15 eV from measured ones on average, but the seven deeper than 0.1 eV were 0.4 off and the worst 1.4; formation energies were 0.5 eV off for Schottky and Frenkel pairs, nearly all in halides, and a like calculation of neutral oxygen vacancies was 0.8 eV off."}}, "run_times": {"this_property": ["Our DFT code, r²SCAN single point (22 atoms, 36 k-points): 12 s on 4 vCPUs (AMD EPYC).", "Our DFT code, HSE06 single point with band energies (22 atoms, 36 k-points, bands at 4 k-points): 2.1 min on 16 vCPUs (AMD EPYC).", "Our DFT code, r²SCAN single point with band energies (22 atoms, 72 k-points, bands at 4 k-points): 19 s on 4 vCPUs (AMD EPYC).", "Our DFT code, r²SCAN DFPT Γ-point phonons, permittivity and Born charges with their ground state (22 atoms, 48 k-points, further k-points of its own for the field's response): 86 s on 16 vCPUs (AMD EPYC).", "pydefect, finite-size charge corrections, 12 runs: 2 to 3 s each on 4 vCPUs, summing to 25 s.", "Its runs, timed or not, include those on the perfect crystal, and any on an element, but not those behind its hull of competing phases."]}}